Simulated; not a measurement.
{"material": "TiAl(101) on Sr-ended SrMoO₃(001) (cubic perovskite structure)", "family": "metal films on ceramics with which they would react", "design": {"metal": "TiAl(101)", "substrate": "SrMoO3(001):Sr"}, "interface": "TiAl(101) on Sr-ended SrMoO₃(001) (cubic perovskite structure)", "metal_structure": "L1₀", "model": "A clean film on a clean face, at 0 K. It is strained to a common cell with at least six of its atoms to a layer, and never to a smaller one or a multiple of that, even where the two lattices match, so it usually meets the face at many different sites. The work of adhesion is the work to part them, or twice the metal's surface energy if that is less. The contact angle follows from it by the Young–Dupré equation.", "method": "r²SCAN+rVV10 with PAW at 450 eV, in the DFT code. The learned potential PET-MAD searched for the face's reconstruction and the film's placing, and DFT relaxed the lowest that it found, with the ceramic's lower half held and the film's outer layers rigid. There is no dipole correction. Each material's crystal and surface energy, and an insulator's band edges, were calculated once beforehand, and aren't among this design's timed runs.", "check_against_measurements": {"summary": "This method failed its check. On 45 pairs that would react, changes in the work of adhesion were 1.3 J/m² from those of liquid drops, mostly read at second hand, where 0.45 was allowed and predicting none gives 0.94. Under half of the large changes had the right sign. The drops' works were divided by 0.78, for temperature. A real drop lies on the products of its reaction, while this film lies on the unreacted crystal. The angle was not scored, and the height and any barrier are unchecked.", "properties": {}}, "warnings": ["This face's ending names its highest atoms, or an ionic crystal's highest cation, which needn't make up its whole outer plane.", "The film is perfectly ordered, and none of its elements is let gather at a face. Its contact angle is only formal."], "caution": "Some of these results are doubtful; see the notes after them.", "work_of_adhesion_J_per_m2": 1.4, "work_to_part_J_per_m2": 1.4, "work_to_part_before_sides_relax_J_per_m2": 2.51, "work_to_part_by_PET_MAD_J_per_m2": 1.06, "given_back_as_sides_relax_J_per_m2": {"film": 0.85, "ceramic": 0.26}, "contact_angle_degrees": 108, "metal_surface_energy_J_per_m2": 2.05, "ceramic_surface_energy_mean_of_both_faces_J_per_m2": 1.56, "first_layer_above_highest_ceramic_atom_angstrom": 2.37, "first_layer_to_nearest_ceramic_atom": {"Al–Sr": {"least_angstrom": 3.17, "mean_angstrom": 3.35, "film_atoms": 6, "film_atoms_near_the_least": 5, "near_means_within_angstrom": 0.35}, "Al–O": {"least_angstrom": 1.9, "mean_angstrom": 3.22, "film_atoms": 6, "film_atoms_near_the_least": 1, "near_means_within_angstrom": 0.35}, "Al–Mo": {"least_angstrom": 3.98, "mean_angstrom": 5.01, "film_atoms": 6, "film_atoms_near_the_least": 1, "near_means_within_angstrom": 0.35}, "Ti–Sr": {"least_angstrom": 3.18, "mean_angstrom": 3.35, "film_atoms": 6, "film_atoms_near_the_least": 5, "near_means_within_angstrom": 0.35}, "Ti–O": {"least_angstrom": 1.89, "mean_angstrom": 2.78, "film_atoms": 6, "film_atoms_near_the_least": 3, "near_means_within_angstrom": 0.35}, "Ti–Mo": {"least_angstrom": 4.04, "mean_angstrom": 4.74, "film_atoms": 6, "film_atoms_near_the_least": 3, "near_means_within_angstrom": 0.35}}, "in_the_top_angstrom_of_a_cell_of_the_bare_face": "1 O and 1 Sr", "area_angstrom2": 78.4, "film_principal_strains": [-0.0116, -0.0443], "angle_as_laid_between_film_shortest_in_plane_bond_and_face_shortest_repeat_degrees": 14.0, "k_mesh": [5, 2, 1], "crystals": ["SrMoO₃ is indexed in Pm-3m, with a = 3.961 Å, as DFT relaxed it. It started from the Materials Project's entry mp-18747, which PET-MAD relaxed first.", "TiAl is indexed in P4/mmm, with a = 2.806 Å, c = 4.057 Å, as DFT relaxed it. It started from the Materials Project's entry mp-1953, which PET-MAD relaxed first."], "structure_relaxed_by_PET_MAD": {"cell_angstrom": [[3.961, 3.961, 0.0], [-7.922, 11.883, 0.0], [0.0, 0.0, 30.744]], "elements": ["Sr", "Sr", "Sr", "Sr", "Sr", "O", "O", "O", "O", "O", "Mo", "Mo", "Mo", "Mo", "Mo", "O", "O", "O", "O", "O", "O", "O", "O", "O", "O", "Sr", "Sr", "Sr", "Sr", "Sr", "O", "O", "O", "O", "O", "Mo", "Mo", "Mo", "Mo", "Mo", "O", "O", "O", "O", "O", "O", "O", "O", "O", "O", "Sr", "Sr", "Sr", "Sr", "Sr", "O", "O", "O", "O", "O", "Mo", "Mo", "Mo", "Mo", "Mo", "O", "O", "O", "O", "O", "O", "O", "O", "O", "O", "Ti", "Ti", "Ti", "Ti", "Ti", "Ti", "Al", "Al", "Al", "Al", "Al", "Al", "Ti", "Ti", "Ti", "Ti", "Ti", "Ti", "Al", "Al", "Al", "Al", "Al", "Al", "Ti", "Ti", "Ti", "Ti", "Ti", "Ti", "Al", "Al", "Al", "Al", "Al", "Al", "Ti", "Ti", "Ti", "Ti", "Ti", "Ti", "Al", "Al", "Al", "Al", "Al", "Al"], "positions_angstrom": [[-2.061, 6.065, 15.046], [-1.864, 9.81, 15.183], [-5.935, 9.692, 15.107], [-5.882, 13.791, 15.31], [1.877, 6.175, 15.272], [-3.875, 7.946, 15.394], [-4.059, 11.478, 15.571], [4.353, 3.716, 15.715], [-0.264, 4.399, 15.654], [0.043, 8.048, 15.222], [-3.97, 7.929, 13.318], [-4.0, 11.812, 13.428], [-3.94, 15.831, 13.583], [0.028, 3.996, 13.513], [0.029, 7.94, 13.309], [-1.973, 7.966, 13.276], [-2.002, 11.794, 13.404], [-5.956, 11.846, 13.426], [2.003, 3.993, 13.706], [-1.942, 3.982, 13.315], [0.031, 9.92, 13.255], [-4.006, 9.87, 13.311], [-3.988, 13.822, 13.51], [0.032, 1.994, 13.678], [0.03, 5.962, 13.336], [-1.95, 5.92, 11.324], [-1.997, 9.916, 11.338], [-6.002, 9.922, 11.347], [1.973, 1.987, 11.406], [2.027, 5.903, 11.388], [-3.994, 7.934, 11.364], [-3.967, 11.929, 11.418], [-0.069, 0.036, 11.494], [0.106, 3.888, 11.47], [0.016, 7.912, 11.352], [-3.961, 7.922, 9.437], [-3.961, 11.883, 9.437], [0.0, 0.0, 9.437], [-0.0, 3.961, 9.437], [-0.0, 7.922, 9.437], [-1.98, 7.922, 9.437], [-1.98, 11.883, 9.437], [-5.941, 11.883, 9.437], [1.98, 3.961, 9.437], [-1.98, 3.961, 9.437], [-3.961, 5.941, 9.437], [-3.961, 9.902, 9.437], [-3.961, 13.863, 9.437], [-0.0, 1.98, 9.437], [0.0, 5.941, 9.437], [-1.98, 5.941, 7.331], [-1.98, 9.902, 7.331], [-5.941, 9.902, 7.331], [-5.941, 13.863, 7.331], [1.981, 5.941, 7.331], [-3.96, 7.921, 7.475], [-3.96, 11.882, 7.475], [-7.921, 11.882, 7.475], [0.001, 3.96, 7.475], [0.001, 7.921, 7.475], [-3.96, 7.922, 5.55], [-3.96, 11.883, 5.55], [-7.921, 11.883, 5.55], [0.0, 3.961, 5.55], [0.0, 7.922, 5.55], [-1.98, 7.921, 5.5], [-1.98, 11.882, 5.5], [-5.941, 11.882, 5.5], [1.981, 3.96, 5.5], [-1.98, 3.96, 5.5], [0.0, 9.902, 5.501], [-3.961, 9.902, 5.501], [-3.961, 13.863, 5.501], [0.0, 1.98, 5.501], [0.0, 5.941, 5.501], [-0.41, 4.699, 17.506], [2.091, 4.197, 18.454], [-3.17, 5.46, 18.328], [-4.227, 11.132, 17.42], [-1.876, 10.147, 18.463], [-7.246, 11.499, 17.57], [0.126, 2.174, 18.34], [-5.112, 13.46, 18.358], [1.467, 6.79, 18.346], [-3.821, 8.041, 17.3], [-1.241, 7.444, 18.144], [-2.252, 12.888, 18.275], [2.548, 5.601, 20.707], [-6.651, 12.914, 20.572], [-0.097, 6.281, 20.522], [-1.379, 11.572, 20.656], [-2.736, 6.978, 20.592], [-3.945, 12.234, 20.532], [0.559, 3.654, 20.591], [-4.639, 14.874, 20.587], [-2.048, 4.316, 20.572], [-3.398, 9.615, 20.589], [-0.719, 8.925, 20.6], [-5.978, 10.311, 20.524], [-0.92, 3.192, 22.936], [-6.202, 14.415, 22.936], [0.4, 7.814, 22.936], [-4.881, 9.134, 22.936], [-2.241, 8.474, 22.936], [-3.561, 13.755, 22.936], [1.06, 5.173, 22.936], [-4.221, 16.396, 22.936], [-1.58, 5.833, 22.936], [-2.901, 11.114, 22.936], [-0.26, 10.454, 22.936], [-5.541, 11.774, 22.936], [-0.493, 4.688, 25.244], [2.148, 4.028, 25.244], [-3.134, 5.348, 25.244], [-4.454, 10.629, 25.244], [-1.813, 9.969, 25.244], [-7.095, 11.29, 25.244], [0.167, 2.047, 25.244], [-5.114, 13.27, 25.244], [1.488, 6.668, 25.244], [-3.794, 7.989, 25.244], [-1.153, 7.329, 25.244], [-2.474, 12.61, 25.244]]}, "structure_relaxed_by_DFT": {"cell_angstrom": [[3.961, 3.961, 0.0], [-7.922, 11.883, 0.0], [0.0, 0.0, 30.744]], "elements": ["Sr", "Sr", "Sr", "Sr", "Sr", "O", "O", "O", "O", "O", "Mo", "Mo", "Mo", "Mo", "Mo", "O", "O", "O", "O", "O", "O", "O", "O", "O", "O", "Sr", "Sr", "Sr", "Sr", "Sr", "O", "O", "O", "O", "O", "Mo", "Mo", "Mo", "Mo", "Mo", "O", "O", "O", "O", "O", "O", "O", "O", "O", "O", "Sr", "Sr", "Sr", "Sr", "Sr", "O", "O", "O", "O", "O", "Mo", "Mo", "Mo", "Mo", "Mo", "O", "O", "O", "O", "O", "O", "O", "O", "O", "O", "Ti", "Ti", "Ti", "Ti", "Ti", "Ti", "Al", "Al", "Al", "Al", "Al", "Al", "Ti", "Ti", "Ti", "Ti", "Ti", "Ti", "Al", "Al", "Al", "Al", "Al", "Al", "Ti", "Ti", "Ti", "Ti", "Ti", "Ti", "Al", "Al", "Al", "Al", "Al", "Al", "Ti", "Ti", "Ti", "Ti", "Ti", "Ti", "Al", "Al", "Al", "Al", "Al", "Al"], "positions_angstrom": [[-2.079, 6.033, 15.064], [-1.878, 9.795, 15.208], [-5.948, 9.687, 15.079], [-5.887, 13.8, 15.257], [1.899, 6.12, 15.224], [-3.885, 7.929, 15.388], [-4.075, 11.521, 15.516], [4.282, 3.743, 15.636], [-0.208, 4.381, 15.583], [-0.014, 7.943, 15.208], [-3.977, 7.908, 13.306], [-3.997, 11.805, 13.386], [-3.951, 15.824, 13.507], [0.02, 3.986, 13.445], [0.005, 7.919, 13.31], [-1.985, 7.935, 13.247], [-2.003, 11.784, 13.38], [-5.958, 11.847, 13.368], [1.994, 3.973, 13.607], [-1.969, 3.966, 13.296], [0.008, 9.896, 13.274], [-4.017, 9.856, 13.288], [-3.983, 13.82, 13.449], [0.018, 1.985, 13.596], [0.016, 5.948, 13.272], [-1.959, 5.921, 11.335], [-1.994, 9.905, 11.348], [-5.987, 9.914, 11.349], [1.977, 1.98, 11.403], [2.017, 5.918, 11.384], [-3.997, 7.912, 11.355], [-3.964, 11.907, 11.391], [-0.056, 0.025, 11.442], [0.072, 3.888, 11.423], [0.012, 7.921, 11.343], [-3.961, 7.922, 9.437], [-3.961, 11.883, 9.437], [0.0, 0.0, 9.437], [0.0, 3.961, 9.437], [0.0, 7.922, 9.437], [-1.98, 7.922, 9.437], [-1.98, 11.883, 9.437], [-5.941, 11.883, 9.437], [1.98, 3.961, 9.437], [-1.98, 3.961, 9.437], [-3.961, 5.941, 9.437], [-3.961, 9.902, 9.437], [-3.961, 13.863, 9.437], [0.0, 1.98, 9.437], [0.0, 5.941, 9.437], [-1.98, 5.941, 7.331], [-1.98, 9.902, 7.331], [-5.941, 9.902, 7.331], [-5.941, 13.863, 7.331], [1.981, 5.941, 7.331], [-3.96, 7.921, 7.475], [-3.96, 11.882, 7.475], [-7.921, 11.882, 7.475], [0.001, 3.96, 7.475], [0.001, 7.921, 7.475], [-3.96, 7.922, 5.55], [-3.96, 11.883, 5.55], [-7.921, 11.883, 5.55], [0.0, 3.961, 5.55], [0.0, 7.922, 5.55], [-1.98, 7.921, 5.5], [-1.98, 11.882, 5.5], [-5.941, 11.882, 5.5], [1.981, 3.96, 5.5], [-1.98, 3.96, 5.5], [0.0, 9.902, 5.501], [-3.961, 9.902, 5.501], [-3.961, 13.863, 5.501], [0.0, 1.98, 5.501], [0.0, 5.941, 5.501], [-0.385, 4.706, 17.439], [2.112, 4.2, 18.406], [-3.162, 5.476, 18.341], [-4.294, 11.156, 17.365], [-1.926, 10.126, 18.407], [-7.244, 11.513, 17.482], [0.119, 2.186, 18.316], [-5.123, 13.469, 18.325], [1.47, 6.797, 18.286], [-3.848, 8.019, 17.28], [-1.224, 7.462, 18.131], [-2.29, 12.869, 18.249], [2.555, 5.626, 20.681], [-6.631, 12.944, 20.56], [-0.088, 6.303, 20.5], [-1.372, 11.586, 20.639], [-2.713, 6.994, 20.585], [-3.94, 12.246, 20.512], [0.582, 3.676, 20.55], [-4.625, 14.902, 20.541], [-2.036, 4.332, 20.526], [-3.386, 9.631, 20.568], [-0.717, 8.948, 20.557], [-5.969, 10.32, 20.471], [-0.9, 3.233, 22.894], [-6.181, 14.456, 22.894], [0.42, 7.854, 22.894], [-4.861, 9.175, 22.894], [-2.22, 8.514, 22.894], [-3.541, 13.796, 22.894], [1.08, 5.214, 22.894], [-4.201, 16.436, 22.894], [-1.56, 5.874, 22.894], [-2.881, 11.155, 22.894], [-0.24, 10.495, 22.894], [-5.521, 11.815, 22.894], [-0.473, 4.729, 25.201], [2.168, 4.068, 25.201], [-3.114, 5.389, 25.201], [-4.434, 10.67, 25.201], [-1.793, 10.01, 25.201], [-7.074, 11.33, 25.201], [0.187, 2.088, 25.201], [-5.094, 13.311, 25.201], [1.508, 6.709, 25.201], [-3.774, 8.029, 25.201], [-1.133, 7.369, 25.201], [-2.453, 12.65, 25.201]]}, "notes_on_the_results": {"known_limit": "The work to part is the strained film's, while the metal's surface energy is the unstrained one. The contact angle, the cap on the work of adhesion and any interface energy therefore mix the two, and may be biased where the strain changes the film's area by over 5%, as it does in this cell. The size of that bias wasn't calculated. There is no Hubbard U, and no spin unless the metal is a magnet, so the oxide's metal ions at the cut face may be poorly described. ", "warnings": ["The first layer has been pulled out of shape. For 1 of its 6 Al, the nearest atom of the film's other layers is 3.64 Å away, against 2.78 Å as it was laid. Parting the film just behind that layer wasn't calculated.", "The ceramic's top, from which the height is taken, is at its highest O, and 0.23 Å above the bare face's. Of the atoms in its outer 1 Å, 3 of 5 O have risen by 0.12 to 0.24 Å, 1 of 5 Sr has risen by 0.10 Å and 1 of 5 O has sunk by 0.19 Å. The rest have kept their heights within 0.1 Å.", "By PET-MAD's energies of known phases, these two would react, by 0.63 eV an atom. This is their contact before any new phase has grown."]}, "run_times": ["search of a film's placings with PET-MAD (123 atoms): 103 s on 16 vCPUs (Intel Xeon).", "r²SCAN+rVV10 relaxation of a slab, 5 runs (48 to 123 atoms): 37 to 387 s each on 16 vCPUs (AMD EPYC, Intel Xeon)."]}